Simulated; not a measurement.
{"fragment": "SiHCl3", "formula": "SiHCl3", "covered_by": "F*, 16 in the cell, or 10.1 a nm²", "face": "MnP-type RhSi(011)", "about": "Part of a network of reactions for the thermal atomic layer deposition of RhSi on itself. The slab was cut from the crystal at rev-vdW-DF2's lattice (a = 5.570, b = 3.107, c = 6.393 Å), and is 7.0 Å thick, with its lowest 50% of atoms held and Si outermost. In rev-vdW-DF2 it had the lowest surface energy of 38 endings of 9 low-index faces that aren't polar, each in its smallest cell, at chemical potentials midway between those of the film's equilibria with its two neighbouring solids. In rev-vdW-DF2's tests of this slab with Cl, CO and an adatom, a finer k-mesh than the energies' moved an energy of adsorption by up to 0.02 eV (1.2%), and more held layers by 0.05 eV (3.8%), where the percentages are of those energies' mean size. The film is taken to be this form of the crystal, though it may grow in another, or be amorphous.", "method": "Plane-wave PAW DFT in our DFT code. rev-vdW-DF2 made the structures and vibrations, from starts that learned potentials proposed, and r²SCAN+rVV10, optB88-vdW and RPBE are single points on those structures. optB88-vdW is close kin to rev-vdW-DF2, so their agreement shows little. RPBE has no dispersion, so it binds large fragments too weakly, to the slab and to each other. A star marks what is adsorbed. Energies are electronic, with no zero-point energy unless they say so. PET-MAD ran with D3 dispersion. The slab is Rh48Si48, with its lowest 48 atoms held, in a cell of 1.58 nm² by 25 Å, with a dipole correction. Its k-mesh is 2×2 shifted for structures and 2×2 shifted for energies, which are extrapolated from a Gaussian smearing of 0.2 eV. Each energy had a search for lower electronic states. rev-vdW-DF2's also tested for a magnet, and the other methods have spin only where it found one. In a bond or a structure the slab's atoms are marked (s) and the layer's (l), and z is from the slab's highest atom under the layer alone. Atoms count as bonded within 1.22 times the sum of their covalent radii plus 0.1 Å, and hollows of different stacking aren't told apart. Wavenumbers are with the slab held still, so by the reduced mass the stretch of a bond to one of its atoms is too low, by up to about half where that atom is much the lighter. The layer is held still too, so the stretch of a heavy atom's bond to one of its light atoms can be several times too low. The layer's copies are spectators, and whatever the equation names is added to them. Every structure has that same count, which stay whole on the slab but are arranged anew, and its energy is taken against the layer alone, as its own search arranged it, which needn't be the lowest way. What is added can squeeze the spectators into the rest of a small cell, which can cost more than on a wide face at this coverage. Only a metal atom that is added, bare or in a complex, may bond to spectators, and not if one of its ligands is their like. Any other bond to one counts as another species, and so as another step. Whether such a layer would form, or last at a process's temperature, isn't tested here.", "the_layer_alone_in_rev-vdW-DF2": {"copies_by_their_bonds": {"F to 1 Si": 13, "F to 1 Rh and 1 Si": 3}, "it_rebuilds_the_face": "It moves atoms of the slab by up to about 1.8 Å."}, "known_errors": ["Against 9 binding energies of H, O and small molecules on Ru, Rh and Ir, derived from measurements, the mean absolute error was 0.33 eV (29% of the mean size) in rev-vdW-DF2, 0.49 (43%) in r²SCAN+rVV10, 0.33 (29%) in optB88-vdW and 0.29 (25%) in RPBE. In rev-vdW-DF2, all of them were too strong. RPBE's error is mostly that of NH₃ and two alkanes, which it binds too weakly or not at all. In rev-vdW-DF2, 7 differences between them of over 0.2 eV (0.61 on average) were 25% off, and 100% had the right sign. So rev-vdW-DF2 missed our pass mark (0.2 eV and 25%, with differences under 50% off and 85% right in sign). Trends between faces are barely tested. No measured case had a halogen, a precursor or a large ligand, or was on Mo or a compound.", "That check is of clean faces. Among spectators only two values were checked, water's binding among O on Ru and CO's barrier to burning among O on Rh (with 0.44 of a layer, against the measured 0.5), and the mean absolute error was 0.18 eV (20% of the mean size) in rev-vdW-DF2, 0.33 (37%) in r²SCAN+rVV10, 0.18 (21%) in optB88-vdW and 0.27 (30%) in RPBE. These are too few for a pass.", "A lower arrangement may exist. A fragment that is no step's reactant has seldom had such a start.", "Of 161 random states and tops on covered faces, a search twice as long from another seed found one lower by over 0.1 eV for 29 (18%), by 1.12 eV at most, and only a higher one for 25. It found one for 1 of the 2 that had none.", "In 14 random cases with no spin in the narrower cells, VASP's r²SCAN+rVV10 gave the saddles' heights over their two ends within 0.008 eV of this program's on average (1.0% of their mean size), and 0.04 eV at worst."], "search": "The learned potential PET-MAD relaxed 112 starts, and then 64 changes to the lowest. The starts brought the free molecule down onto the layer or into a hole in it, or took its poses from the clean face, so a lower form may lie behind a barrier. Some were set aside, as one of the slab's atoms left its site (10 starts); a spectator rose out of contact with the slab (3 starts); it bonded to a spectator (1 start). Another learned potential relaxed the lowest again. DFT relaxed 4 of the proposed structures.", "reaction": "SiHCl3(g) → SiHCl3*", "its_energy_eV": {"covered": {"rev-vdW-DF2": -0.43, "r²SCAN+rVV10": -0.58, "optB88-vdW": -0.63, "RPBE": 0.65, "range": "1.28 eV, 224% of their mean size (0.20 eV without RPBE)", "signs": "differ, but only by RPBE's"}, "clean": {"rev-vdW-DF2": -0.49, "r²SCAN+rVV10": -0.55, "optB88-vdW": -0.58, "RPBE": 0.23}}, "rise_from_the_clean_face_eV": {"rev-vdW-DF2": 0.06, "r²SCAN+rVV10": -0.02, "optB88-vdW": -0.05, "RPBE": 0.42, "range": "0.47 eV, 342% of their mean size (0.11 eV without RPBE)", "signs": "differ"}, "in_rev-vdW-DF2": {"bonded": "no bond to the slab", "bonded_on_the_clean_face": "H to 1 Rh", "bonds_to_the_slab_Å": "none, and the nearest contact is 3.13 Å", "own_bonds_Å": {"Cl1–Si2": 2.08, "Si2–H3": 1.47, "Si2–Cl4": 2.06, "Si2–Cl5": 2.03}, "bader_charge_e": 0.09, "bader_charges_e": {"Cl1": -0.69, "Si2": 2.79, "H3": -0.59, "Cl4": -0.7, "Cl5": -0.71}, "work_function_eV": {"the_layer_alone": 6.72, "with_it": 6.31}, "wavenumbers_cm-1": "19 25 40 54 90 99 164 172 231 450 524 574 751 769 2248", "to_the_nearest_spectators_Å": ["Cl1–F(l) 3.05", "Si2–F(l) 3.07", "Cl4–F(l) 3.11"], "structure_Å": "Cl1 0.00 0.00 1.01; Si2 0.54 1.49 2.35; H3 -0.69 2.07 2.90; Cl4 1.65 2.96 1.44; Cl5 1.67 0.64 3.81; F(l) -3.03 0.10 0.61; F(l) -1.12 2.97 0.24; F(l) 4.44 3.43 0.14"}, "notes": ["SiHCl3* is bound differently on the clean face (H to 1 Rh), so the two faces' values are of unlike states."], "notes_on_the_results": {"doubts": ["SiHCl3*, with the layer, moves an atom of the slab by about 1.71 Å, so it doesn't simply lie on the face as that was cut."]}, "run_times": ["a search for a fragment's layers with the learned potential PET-MAD (128 atoms): 7,575 s on 16 vCPUs (AMD EPYC).", "anneals by molecular dynamics, and relaxations with a learned potential, and not DFT (112 atoms): 118 s on one shared H100.", "relaxations with a learned potential, and not DFT, 2 runs (112 to 117 atoms): 2 to 3 s each on one shared H100.", "rev-vdW-DF2 relaxation of a slab in our DFT code, 9 runs (112 to 117 atoms): 119 to 385 s each on 16 vCPUs (AMD EPYC, Intel Xeon).", "rev-vdW-DF2 single point on a slab in our DFT code, with a search for lower electronic states, 6 runs (112 to 117 atoms): 35 to 749 s each on 16 vCPUs (AMD EPYC, Intel Xeon).", "a search for a fragment's poses with the learned potential PET-MAD (101 atoms): 666 s on 16 vCPUs (AMD EPYC).", "a search for a fragment's poses among spectators with the learned potential PET-MAD (117 atoms): 983 s on 16 vCPUs (AMD EPYC).", "r²SCAN+rVV10 single point on a slab in our DFT code, with a search for lower electronic states, 3 runs (112 to 117 atoms): 165 to 327 s each on 16 vCPUs (AMD EPYC, Intel Xeon).", "optB88-vdW single point on a slab in our DFT code, with a search for lower electronic states, 3 runs (112 to 117 atoms): 50 to 143 s each on 16 vCPUs (AMD EPYC, Intel Xeon).", "RPBE single point on a slab in our DFT code, with a search for lower electronic states, 3 runs (112 to 117 atoms): 32 to 119 s each on 16 vCPUs (AMD EPYC, Intel Xeon).", "rev-vdW-DF2 force constants of an adsorbate by finite differences in our DFT code (117 atoms): 1,885 s on 16 vCPUs (Intel Xeon)."]}